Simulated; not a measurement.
{"formula": "Ni3Sn", "space_group": "P6_3/mmc", "property": "surface energy and work function", "of": {"face": "(1 0 -1 1)", "termination": "2 Ni, with NiSn at 1.03 Å beneath it as cut"}, "method": {"name": "r²SCAN on a slab", "program": "dft", "known_error": "In our r²SCAN tests, work functions were 0.2 eV too low on average and up to 0.7 (37 faces of 16 crystals), and five elements' mean surface energies within 21% of measurement; compounds' are untested."}, "notes": ["The slab has no spin, so any moment that Ni would take up at the face is left out.", "The surface stress is rough: in our test on one face of a metal, it went from 0.8 to 1.9 N/m with the mesh and the thickness.", "The cut breaks 30.8 Ni–Ni (2.55 to 2.74 Å) and 30.8 Ni–Sn (2.62 to 2.63 Å) bonds per nm², for the two new faces together.", "The slab is bare and stoichiometric. A learned potential (PET-OMat) chose its cut and starting positions, from which r²SCAN relaxed it. A reconstruction may have been missed, and no other thickness was tried.", "The values leave out spin–orbit coupling."], "structure": {"cell": {"a": 5.245, "c": 4.207}, "sites": [["Ni", "6h", 0.8406, 0.6812, 0.25], ["Sn", "2c", "1/3", "2/3", 0.25]], "relaxed_in": "r²SCAN", "starting_structure": "a measured one from the Crystallography Open Database", "slab": {"atoms": 32, "thickness_A": 12.3, "surface_cell": {"a": 5.25, "b": 6.72, "gamma": 67.0}}}, "values": {"surface_energy_J_per_m2": 1.86, "work_function_eV": 4.39, "tensile_surface_stress_averaged_over_directions_N_per_m": 1.3, "outer_atoms_move_out_from_slab_middle_A": {"Ni": -0.23}}, "ground_state": {"method": "r²SCAN", "program": "dft", "energy_above_hull_meV_per_atom": 8, "magnetic_order": "none"}, "run_times": {"this_property": ["The learned potential PET-OMat, first guess at the structure, which DFT may not use (8 atoms): 7 s on 4 vCPUs (Intel Xeon).", "The learned potential PET-OMat, screening and relaxations of candidate slabs, 3 runs (at most 112 atoms): from 19 s (1 face) to 89 s (12 faces) on 16 vCPUs, summing to 2.5 min.", "r²SCAN relaxation in a fixed cell (24 atoms, 63 k-points, cell with vacuum, 4 steps): 2.6 min on 4 vCPUs (Intel Xeon Platinum 8488C).", "r²SCAN relaxation in a fixed cell, 2 runs (49 k-points, cell with vacuum, 4 steps): 12 s (24 atoms) and 30 s (32 atoms) on 16 vCPUs (AMD EPYC).", "r²SCAN single point, 4 runs: from 11 s (8 atoms, 1,936 k-points) to 2.6 min (24 atoms, 143 k-points, cell with vacuum) on 4 vCPUs, summing to 5.0 min.", "r²SCAN single point, 2 runs (121 k-points, cell with vacuum): 13 s (24 atoms) and 51 s (32 atoms) on 16 vCPUs (AMD EPYC).", "Together these used 98 vCPU-minutes.", "These runs were for 3 cuts of its faces together."]}}